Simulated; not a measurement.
{"material": "amorphous Ge₀.₉Sc₀.₁O₁.₄₂N₀.₃₅ on 4H-SiC", "family": "amorphous insulators on GaN and silicon carbide", "design": {"channel": "4H-SiC", "host": "Ge", "guest": "Sc", "share": 0.1, "nitrogen": 0.2}, "what": "one periodic stack of amorphous Ge₀.₉Sc₀.₁O₁.₄₂N₀.₃₅ and 4H-SiC(0001), with two interfaces", "formula": "Sc4C120Ge36H24N16O66Si120", "method": "Quenched from the melt with the learned potential PET-MAD, and partly relaxed in r²SCAN with the channel's inner planes held. The barriers use this stack's line-up, HSE06 edges for the channel, and dielectric-dependent PBE0 edges for the vibrating glass. The channel is two mirrored halves, whose backs are capped with hydrogen and face each other across a gap.", "check_against_measurements": {"summary": "Barriers for holes were compared with 18 photoemission values from three groups, mostly of simple oxides on GaN. A change of insulator within one group's values was 0.63 eV off, against 1.03 eV for predicting no change, but among the metal oxides alone it was hardly better than predicting no change. Barriers for electrons failed the same check (1.6 eV off, no better than no change), and oxynitrides, the interface's own dipole and the other properties are unchecked.", "properties": {"barrier for holes": {"bar": "missed, with an error in a change of 0.63 eV, where 0.5 was allowed and predicting no change gives 1.03", "least_change_taken_as_resolved": "0.65 eV"}}, "failed": {"barrier for electrons": "an error in a change of 1.63 eV, against a bar of 0.50 and 1.60 for predicting no change"}}, "known_limit": "Against 12 measured cases on GaN and SiC, ten of this method's conduction edges were within about 0.8 eV, as often high as low. MgO's was about 3 eV too low, and that of an oxide of Al and Ti 1.5 eV too high. So a change in the barrier for electrons between insulators was no better than predicting none.", "caveats": ["By our own rule, a cell is partly crystallised if its cations' strongest Bragg peak is over half a perfect crystal's. Glassy ones have 0.15 to 0.4 of it, and some lie between.", "The hybrid's gaps of these glasses can miss those of real films by about 2 eV either way. Silica's is 9.9 eV against a measured 8.9 (Afanas'ev and Stesmans, 2000), and MgO's barriers on GaN are 2.3 eV for holes and 0.1 for electrons, against a measured 1.2 and 2.8 (Supardan and colleagues, 2019)."], "quench_ps": 13.8, "partly_crystallised": false, "strongest_bragg_peak_of_the_cations": 0.213, "barriers_ev": {"electrons": 0.346, "holes": 1.659}, "r2scan_gap_at_one_k_point_ev": 2.575, "largest_force_left_ev_angstrom": 0.123, "structure_from_learned_potential": {"lattice_angstrom": [[9.228, 5.328, 0.0], [-9.228, 5.328, 0.0], [0.0, 0.0, 46.694]], "sites_fractional": [["Si", 0.001, 0.5078, 0.5868], ["Si", 0.1678, 0.8369, 0.5864], ["Si", 0.0038, 0.0033, 0.586], ["Si", 0.1619, 0.3376, 0.5891], ["Si", 0.3326, 0.6718, 0.5877], ["Si", 0.3372, 0.1736, 0.586], ["Si", 0.5042, 0.5112, 0.5887], ["Si", 0.6659, 0.8377, 0.5846], ["Si", 0.5011, 0.0067, 0.5868], ["Si", 0.6706, 0.3397, 0.5852], ["Si", 0.832, 0.6713, 0.5866], ["Si", 0.8339, 0.1638, 0.5879], ["C", 0.1688, 0.6716, 0.5731], ["C", 0.3345, 0.0043, 0.5728], ["C", 0.1686, 0.1733, 0.5739], ["C", 0.3327, 0.5031, 0.5754], ["C", 0.499, 0.8383, 0.5735], ["C", 0.5026, 0.3416, 0.5738], ["C", 0.667, 0.6716, 0.5728], ["C", 0.836, 0.0018, 0.573], ["C", 0.6701, 0.1699, 0.5735], ["C", 0.8344, 0.5063, 0.5729], ["C", 0.0003, 0.8352, 0.5731], ["C", 0.9969, 0.3353, 0.5745], ["Si", 0.1673, 0.6676, 0.533], ["Si", 0.3335, 0.0004, 0.5328], ["Si", 0.1671, 0.1683, 0.5332], ["Si", 0.333, 0.5001, 0.5339], ["Si", 0.4991, 0.8341, 0.5329], ["Si", 0.5001, 0.3351, 0.5331], ["Si", 0.6666, 0.667, 0.5327], ["Si", 0.834, 0.0005, 0.5326], ["Si", 0.6676, 0.1671, 0.533], ["Si", 0.8336, 0.5012, 0.5327], ["Si", 0.9999, 0.8333, 0.5328], ["Si", 0.9992, 0.3333, 0.5336], ["C", 0.1667, 0.5, 0.5196], ["C", 0.3333, 0.8333, 0.5196], ["C", 0.1667, 1.0, 0.5196], ["C", 0.3333, 0.3333, 0.5196], ["C", 0.5, 0.6667, 0.5196], ["C", 0.5, 0.1667, 0.5196], ["C", 0.6667, 0.5, 0.5196], ["C", 0.8333, 0.8333, 0.5196], ["C", 0.6667, 1.0, 0.5196], ["C", 0.8333, 0.3333, 0.5196], ["C", 0.0, 0.6667, 0.5196], ["C", 0.0, 0.1667, 0.5196], ["Si", 0.1667, 0.5, 0.479], ["Si", 0.3333, 0.8333, 0.479], ["Si", 0.1667, 1.0, 0.479], ["Si", 0.3333, 0.3333, 0.479], ["Si", 0.5, 0.6667, 0.479], ["Si", 0.5, 0.1667, 0.479], ["Si", 0.6667, 0.5, 0.479], ["Si", 0.8333, 0.8333, 0.479], ["Si", 0.6667, 1.0, 0.479], ["Si", 0.8333, 0.3333, 0.479], ["Si", 0.0, 0.6667, 0.479], ["Si", 0.0, 0.1667, 0.479], ["C", 0.1667, 0.6667, 0.4655], ["C", 0.3333, 0.0, 0.4655], ["C", 0.1667, 0.1667, 0.4655], ["C", 0.3333, 0.5, 0.4655], ["C", 0.5, 0.8333, 0.4655], ["C", 0.5, 0.3333, 0.4655], ["C", 0.6667, 0.6667, 0.4655], ["C", 0.8333, 0.0, 0.4655], ["C", 0.6667, 0.1667, 0.4655], ["C", 0.8333, 0.5, 0.4655], ["C", 0.0, 0.8333, 0.4655], ["C", 0.0, 0.3333, 0.4655], ["Si", 0.1667, 0.6667, 0.4251], ["Si", 0.3333, 0.0, 0.4251], ["Si", 0.1667, 0.1667, 0.4251], ["Si", 0.3333, 0.5, 0.4251], ["Si", 0.5, 0.8333, 0.4251], ["Si", 0.5, 0.3333, 0.4251], ["Si", 0.6667, 0.6667, 0.4251], ["Si", 0.8333, 0.0, 0.4251], ["Si", 0.6667, 0.1667, 0.4251], ["Si", 0.8333, 0.5, 0.4251], ["Si", 0.0, 0.8333, 0.4251], ["Si", 0.0, 0.3333, 0.4251], ["C", 1.0, 0.5, 0.4118], ["C", 0.1667, 0.8333, 0.4118], ["C", 0.0, 0.0, 0.4118], ["C", 0.1667, 0.3333, 0.4118], ["C", 0.3333, 0.6667, 0.4118], ["C", 0.3333, 0.1667, 0.4118], ["C", 0.5, 0.5, 0.4118], ["C", 0.6667, 0.8333, 0.4118], ["C", 0.5, 1.0, 0.4118], ["C", 0.6667, 0.3333, 0.4118], ["C", 0.8333, 0.6667, 0.4118], ["C", 0.8333, 0.1667, 0.4118], ["Si", 1.0, 0.5, 0.3712], ["Si", 0.1667, 0.8333, 0.3712], ["Si", 0.0, 0.0, 0.3712], ["Si", 0.1667, 0.3333, 0.3712], ["Si", 0.3333, 0.6667, 0.3712], ["Si", 0.3333, 0.1667, 0.3712], ["Si", 0.5, 0.5, 0.3712], ["Si", 0.6667, 0.8333, 0.3712], ["Si", 0.5, 1.0, 0.3712], ["Si", 0.6667, 0.3333, 0.3712], ["Si", 0.8333, 0.6667, 0.3712], ["Si", 0.8333, 0.1667, 0.3712], ["C", 0.1667, 0.6667, 0.3577], ["C", 0.3333, 0.0, 0.3577], ["C", 0.1667, 0.1667, 0.3577], ["C", 0.3333, 0.5, 0.3577], ["C", 0.5, 0.8333, 0.3577], ["C", 0.5, 0.3333, 0.3577], ["C", 0.6667, 0.6667, 0.3577], ["C", 0.8333, 0.0, 0.3577], ["C", 0.6667, 0.1667, 0.3577], ["C", 0.8333, 0.5, 0.3577], ["C", 0.0, 0.8333, 0.3577], ["C", 0.0, 0.3333, 0.3577], ["H", 0.1667, 0.6667, 0.3348], ["H", 0.3333, 0.0, 0.3348], ["H", 0.1667, 0.1667, 0.3348], ["H", 0.3333, 0.5, 0.3348], ["H", 0.5, 0.8333, 0.3348], ["H", 0.5, 0.3333, 0.3348], ["H", 0.6667, 0.6667, 0.3348], ["H", 0.8333, 0.0, 0.3348], ["H", 0.6667, 0.1667, 0.3348], ["H", 0.8333, 0.5, 0.3348], ["H", 0.0, 0.8333, 0.3348], ["H", 0.0, 0.3333, 0.3348], ["Si", 0.9988, 0.5061, 0.0006], ["Si", 0.1708, 0.8372, 0.0007], ["Si", 0.9997, 0.0032, 0.9994], ["Si", 0.1621, 0.3331, 0.9993], ["Si", 0.3353, 0.6689, 0.0005], ["Si", 0.3319, 0.1677, 0.9996], ["Si", 0.503, 0.504, 0.9986], ["Si", 0.6655, 0.8331, 0.9998], ["Si", 0.4998, 0.0051, 0.0005], ["Si", 0.6693, 0.3346, 1.0], ["Si", 0.8313, 0.6706, 0.9994], ["Si", 0.8317, 0.1643, 0.0031], ["C", 0.1684, 0.669, 0.0144], ["C", 0.3339, 0.0039, 0.0144], ["C", 0.166, 0.1689, 0.0131], ["C", 0.3328, 0.499, 0.0121], ["C", 0.5011, 0.8368, 0.0131], ["C", 0.5006, 0.3353, 0.0119], ["C", 0.6653, 0.6681, 0.014], ["C", 0.8328, 0.9982, 0.0141], ["C", 0.6673, 0.1682, 0.0144], ["C", 0.8314, 0.5035, 0.0134], ["C", 0.0008, 0.8362, 0.0123], ["C", 0.9981, 0.3356, 0.0135], ["Si", 0.1671, 0.6672, 0.0542], ["Si", 0.3334, 0.0006, 0.0542], ["Si", 0.1666, 0.1669, 0.0537], ["Si", 0.3333, 0.4995, 0.0534], ["Si", 0.5002, 0.834, 0.0538], ["Si", 0.5002, 0.3339, 0.0533], ["Si", 0.6663, 0.6667, 0.0539], ["Si", 0.8331, 0.999, 0.0543], ["Si", 0.6665, 0.1669, 0.0545], ["Si", 0.8328, 0.5008, 0.0538], ["Si", 0.0, 0.8339, 0.0534], ["Si", 0.0001, 0.3341, 0.0541], ["C", 0.1667, 0.5, 0.0673], ["C", 0.3333, 0.8333, 0.0673], ["C", 0.1667, 1.0, 0.0673], ["C", 0.3333, 0.3333, 0.0673], ["C", 0.5, 0.6667, 0.0673], ["C", 0.5, 0.1667, 0.0673], ["C", 0.6667, 0.5, 0.0673], ["C", 0.8333, 0.8333, 0.0673], ["C", 0.6667, 1.0, 0.0673], ["C", 0.8333, 0.3333, 0.0673], ["C", 0.0, 0.6667, 0.0673], ["C", 0.0, 0.1667, 0.0673], ["Si", 0.1667, 0.5, 0.1078], ["Si", 0.3333, 0.8333, 0.1078], ["Si", 0.1667, 1.0, 0.1078], ["Si", 0.3333, 0.3333, 0.1078], ["Si", 0.5, 0.6667, 0.1078], ["Si", 0.5, 0.1667, 0.1078], ["Si", 0.6667, 0.5, 0.1078], ["Si", 0.8333, 0.8333, 0.1078], ["Si", 0.6667, 1.0, 0.1078], ["Si", 0.8333, 0.3333, 0.1078], ["Si", 0.0, 0.6667, 0.1078], ["Si", 0.0, 0.1667, 0.1078], ["C", 0.1667, 0.6667, 0.1214], ["C", 0.3333, 0.0, 0.1214], ["C", 0.1667, 0.1667, 0.1214], ["C", 0.3333, 0.5, 0.1214], ["C", 0.5, 0.8333, 0.1214], ["C", 0.5, 0.3333, 0.1214], ["C", 0.6667, 0.6667, 0.1214], ["C", 0.8333, 0.0, 0.1214], ["C", 0.6667, 0.1667, 0.1214], ["C", 0.8333, 0.5, 0.1214], ["C", 0.0, 0.8333, 0.1214], ["C", 0.0, 0.3333, 0.1214], ["Si", 0.1667, 0.6667, 0.1618], ["Si", 0.3333, 0.0, 0.1618], ["Si", 0.1667, 0.1667, 0.1618], ["Si", 0.3333, 0.5, 0.1618], ["Si", 0.5, 0.8333, 0.1618], ["Si", 0.5, 0.3333, 0.1618], ["Si", 0.6667, 0.6667, 0.1618], ["Si", 0.8333, 0.0, 0.1618], ["Si", 0.6667, 0.1667, 0.1618], ["Si", 0.8333, 0.5, 0.1618], ["Si", 0.0, 0.8333, 0.1618], ["Si", 0.0, 0.3333, 0.1618], ["C", 1.0, 0.5, 0.1751], ["C", 0.1667, 0.8333, 0.1751], ["C", 0.0, 0.0, 0.1751], ["C", 0.1667, 0.3333, 0.1751], ["C", 0.3333, 0.6667, 0.1751], ["C", 0.3333, 0.1667, 0.1751], ["C", 0.5, 0.5, 0.1751], ["C", 0.6667, 0.8333, 0.1751], ["C", 0.5, 1.0, 0.1751], ["C", 0.6667, 0.3333, 0.1751], ["C", 0.8333, 0.6667, 0.1751], ["C", 0.8333, 0.1667, 0.1751], ["Si", 1.0, 0.5, 0.2157], ["Si", 0.1667, 0.8333, 0.2157], ["Si", 0.0, 0.0, 0.2157], ["Si", 0.1667, 0.3333, 0.2157], ["Si", 0.3333, 0.6667, 0.2157], ["Si", 0.3333, 0.1667, 0.2157], ["Si", 0.5, 0.5, 0.2157], ["Si", 0.6667, 0.8333, 0.2157], ["Si", 0.5, 1.0, 0.2157], ["Si", 0.6667, 0.3333, 0.2157], ["Si", 0.8333, 0.6667, 0.2157], ["Si", 0.8333, 0.1667, 0.2157], ["C", 0.1667, 0.6667, 0.2292], ["C", 0.3333, 0.0, 0.2292], ["C", 0.1667, 0.1667, 0.2292], ["C", 0.3333, 0.5, 0.2292], ["C", 0.5, 0.8333, 0.2292], ["C", 0.5, 0.3333, 0.2292], ["C", 0.6667, 0.6667, 0.2292], ["C", 0.8333, 0.0, 0.2292], ["C", 0.6667, 0.1667, 0.2292], ["C", 0.8333, 0.5, 0.2292], ["C", 0.0, 0.8333, 0.2292], ["C", 0.0, 0.3333, 0.2292], ["H", 0.1667, 0.6667, 0.2521], ["H", 0.3333, 0.0, 0.2521], ["H", 0.1667, 0.1667, 0.2521], ["H", 0.3333, 0.5, 0.2521], ["H", 0.5, 0.8333, 0.2521], ["H", 0.5, 0.3333, 0.2521], ["H", 0.6667, 0.6667, 0.2521], ["H", 0.8333, 0.0, 0.2521], ["H", 0.6667, 0.1667, 0.2521], ["H", 0.8333, 0.5, 0.2521], ["H", 0.0, 0.8333, 0.2521], ["H", 0.0, 0.3333, 0.2521], ["N", 0.7271, 0.129, 0.7688], ["O", 0.5409, 0.3877, 0.7224], ["Ge", 0.847, 0.6778, 0.8927], ["Ge", 0.5419, 0.3869, 0.6856], ["O", 0.9923, 0.0186, 0.9642], ["O", 0.0572, 0.2039, 0.677], ["O", 0.6004, 0.7565, 0.8484], ["O", 0.2694, 0.4952, 0.8088], ["Sc", 0.4484, 0.1975, 0.8007], ["Ge", 0.8055, 0.1738, 0.8946], ["O", 0.5235, 0.5437, 0.6235], ["O", 0.4943, 0.4699, 0.78], ["O", 0.8308, 0.3252, 0.8746], ["O", 0.5134, 0.7242, 0.6701], ["O", 0.6416, 0.6674, 0.7394], ["Ge", 0.4034, 0.3004, 0.8581], ["N", 0.0161, 0.5384, 0.9651], ["O", 0.6601, 0.8362, 0.6202], ["Ge", 0.1821, 0.7675, 0.8313], ["O", 0.021, 0.7379, 0.8148], ["Ge", 0.6779, 0.1734, 0.9478], ["N", 0.813, 0.5834, 0.8584], ["Ge", 0.5244, 0.7268, 0.7484], ["O", 0.4154, 0.7041, 0.8947], ["O", 0.6639, 0.8228, 0.9645], ["O", 0.835, 0.1335, 0.6231], ["Sc", 0.888, 0.5439, 0.6515], ["O", 0.2159, 0.4295, 0.8944], ["O", 0.7547, 0.0242, 0.8166], ["O", 0.006, 0.5316, 0.6206], ["O", 0.0195, 0.2406, 0.7945], ["O", 0.241, 0.9251, 0.8531], ["O", 0.9701, 0.43, 0.7689], ["Ge", 0.0584, 0.3463, 0.6565], ["O", 0.1737, 0.8795, 0.7277], ["Sc", 0.5113, 0.5991, 0.8108], ["O", 0.1438, 0.3383, 0.6238], ["Ge", 0.6757, 0.6798, 0.6447], ["Ge", 0.6071, 0.9845, 0.7935], ["O", 0.5497, 0.7965, 0.7852], ["Ge", 0.3382, 0.0108, 0.9484], ["O", 0.5108, 0.0273, 0.6222], ["Ge", 0.2091, 0.1911, 0.6871], ["O", 0.3344, 0.6694, 0.9653], ["O", 0.0192, 0.0062, 0.6212], ["O", 0.5761, 0.8833, 0.7278], ["Ge", 0.6328, 0.2005, 0.7466], ["N", 0.331, 0.8046, 0.6837], ["Ge", 0.1921, 0.9765, 0.8853], ["O", 0.3002, 0.2624, 0.8243], ["N", 0.5486, 0.2814, 0.845], ["O", 0.6056, 0.3132, 0.7706], ["Ge", 0.8613, 0.7151, 0.829], ["O", 0.2021, 0.5016, 0.6723], ["O", 0.1798, 0.0235, 0.6727], ["Ge", 0.2271, 0.5968, 0.8872], ["Ge", 0.9424, 0.4949, 0.9291], ["Ge", 0.1631, 0.3134, 0.8189], ["N", 0.5708, 0.2369, 0.6736], ["Ge", 0.2911, 0.0559, 0.7393], ["O", 0.6825, 0.5497, 0.6695], ["Ge", 0.158, 0.7501, 0.703], ["O", 0.3175, 0.9886, 0.9115], ["O", 0.1363, 0.3171, 0.9641], ["N", 0.6845, 0.6913, 0.9072], ["O", 0.5199, 0.5217, 0.9633], ["O", 0.6871, 0.3285, 0.965], ["Ge", 0.7436, 0.3815, 0.8497], ["Ge", 0.1232, 0.2463, 0.885], ["Ge", 0.7403, 0.2316, 0.6834], ["N", 0.3423, 0.1658, 0.6231], ["O", 0.8187, 0.6682, 0.6222], ["Ge", 0.7596, 0.9815, 0.647], ["O", 0.488, 0.0341, 0.8062], ["Sc", 0.1978, 0.585, 0.7756], ["O", 0.6398, 0.0947, 0.9141], ["O", 0.8999, 0.8849, 0.8456], ["O", 0.8192, 0.5438, 0.9176], ["Ge", 0.3291, 0.6665, 0.6591], ["O", 0.7211, 0.6668, 0.806], ["N", 0.8987, 0.3568, 0.6646], ["O", 0.3321, 0.6861, 0.6223], ["O", 0.7418, 0.0134, 0.8747], ["O", 0.7972, 0.8508, 0.6626], ["N", 0.6768, 0.0361, 0.6753], ["O", 0.6662, 0.3374, 0.6204], ["O", 0.1664, 0.8499, 0.6217], ["Ge", 0.5131, 0.1843, 0.637], ["N", 0.1939, 0.845, 0.964], ["Ge", 0.1891, 0.6823, 0.9508], ["O", 0.3231, 0.1547, 0.9644], ["Ge", 0.9038, 0.4787, 0.7374], ["O", 0.2628, 0.7516, 0.8008], ["N", 0.2511, 0.1775, 0.8831], ["Ge", 0.5254, 0.8768, 0.6923], ["O", 0.8161, 0.569, 0.7495], ["O", 0.8226, 0.145, 0.967], ["N", 0.9678, 0.1529, 0.9089], ["O", 0.4664, 0.0762, 0.7308], ["O", 0.0579, 0.2512, 0.8506], ["Ge", 0.6239, 0.499, 0.753], ["Ge", 0.6682, 0.6764, 0.947], ["O", 0.0863, 0.5992, 0.7281], ["Ge", 0.7632, 0.9301, 0.8457], ["N", 0.1252, 0.6264, 0.9144], ["Ge", 0.9901, 0.166, 0.9472], ["O", 0.0133, 0.8465, 0.897], ["O", 0.2329, 0.1681, 0.7229], ["O", 0.2852, 0.0881, 0.7749], ["O", 0.3679, 0.3438, 0.6742], ["N", 0.506, 0.0299, 0.9639], ["O", 0.863, 0.3084, 0.9279], ["O", 0.8191, 0.6816, 0.9645], ["N", 0.7718, 0.307, 0.7201], ["O", 0.021, 0.6873, 0.678], ["Ge", 0.5396, 0.6578, 0.8814], ["O", 0.8231, 0.3582, 0.818], ["Ge", 0.8709, 0.2719, 0.7912], ["Ge", 0.1731, 0.0065, 0.636], ["O", 0.4585, 0.4923, 0.8605], ["O", 0.1699, 0.6275, 0.8544], ["O", 0.3402, 0.6149, 0.7471]]}, "structure_after_r2scan": {"lattice_angstrom": [[9.228, 5.328, 0.0], [-9.228, 5.328, 0.0], [0.0, 0.0, 46.694]], "sites_fractional": [["Si", 0.0005, 0.5042, 0.5867], ["Si", 0.1669, 0.8336, 0.5862], ["Si", 0.003, 0.0003, 0.586], ["Si", 0.1613, 0.334, 0.5889], ["Si", 0.3321, 0.6683, 0.5874], ["Si", 0.3363, 0.1703, 0.5859], ["Si", 0.5032, 0.5074, 0.5885], ["Si", 0.6652, 0.8342, 0.5846], ["Si", 0.5003, 0.0034, 0.5866], ["Si", 0.6699, 0.3366, 0.5853], ["Si", 0.8307, 0.6674, 0.587], ["Si", 0.8332, 0.1601, 0.5878], ["C", 0.1683, 0.6685, 0.5731], ["C", 0.3337, 0.0013, 0.5727], ["C", 0.1679, 0.1704, 0.5739], ["C", 0.332, 0.5, 0.5753], ["C", 0.4985, 0.8354, 0.5736], ["C", 0.502, 0.3386, 0.5738], ["C", 0.6664, 0.6686, 0.5728], ["C", 0.8351, 0.9987, 0.5729], ["C", 0.6697, 0.1673, 0.5736], ["C", 0.8338, 0.5031, 0.5731], ["C", 0.9991, 0.8321, 0.5732], ["C", 0.9964, 0.3324, 0.5745], ["Si", 0.1672, 0.6672, 0.533], ["Si", 0.3334, 0.9998, 0.5327], ["Si", 0.1671, 0.1678, 0.5332], ["Si", 0.3329, 0.4995, 0.5339], ["Si", 0.499, 0.8336, 0.533], ["Si", 0.5, 0.3346, 0.5332], ["Si", 0.6666, 0.6665, 0.5328], ["Si", 0.834, 0.9999, 0.5327], ["Si", 0.6677, 0.1667, 0.5331], ["Si", 0.8334, 0.5007, 0.5329], ["Si", 0.9994, 0.8326, 0.5329], ["Si", 0.9989, 0.3327, 0.5336], ["C", 0.1667, 0.5, 0.5196], ["C", 0.3333, 0.8333, 0.5196], ["C", 0.1667, 1.0, 0.5196], ["C", 0.3333, 0.3333, 0.5196], ["C", 0.5, 0.6667, 0.5196], ["C", 0.5, 0.1667, 0.5196], ["C", 0.6667, 0.5, 0.5196], ["C", 0.8333, 0.8333, 0.5196], ["C", 0.6667, 1.0, 0.5196], ["C", 0.8333, 0.3333, 0.5196], ["C", 0.0, 0.6667, 0.5196], ["C", 0.0, 0.1667, 0.5196], ["Si", 0.1667, 0.5, 0.479], ["Si", 0.3333, 0.8333, 0.479], ["Si", 0.1667, 1.0, 0.479], ["Si", 0.3333, 0.3333, 0.479], ["Si", 0.5, 0.6667, 0.479], ["Si", 0.5, 0.1667, 0.479], ["Si", 0.6667, 0.5, 0.479], ["Si", 0.8333, 0.8333, 0.479], ["Si", 0.6667, 1.0, 0.479], ["Si", 0.8333, 0.3333, 0.479], ["Si", 0.0, 0.6667, 0.479], ["Si", 0.0, 0.1667, 0.479], ["C", 0.1667, 0.6667, 0.4655], ["C", 0.3333, 0.0, 0.4655], ["C", 0.1667, 0.1667, 0.4655], ["C", 0.3333, 0.5, 0.4655], ["C", 0.5, 0.8333, 0.4655], ["C", 0.5, 0.3333, 0.4655], ["C", 0.6667, 0.6667, 0.4655], ["C", 0.8333, 0.0, 0.4655], ["C", 0.6667, 0.1667, 0.4655], ["C", 0.8333, 0.5, 0.4655], ["C", 0.0, 0.8333, 0.4655], ["C", 0.0, 0.3333, 0.4655], ["Si", 0.1667, 0.6667, 0.4251], ["Si", 0.3333, 0.0, 0.4251], ["Si", 0.1667, 0.1667, 0.4251], ["Si", 0.3333, 0.5, 0.4251], ["Si", 0.5, 0.8333, 0.4251], ["Si", 0.5, 0.3333, 0.4251], ["Si", 0.6667, 0.6667, 0.4251], ["Si", 0.8333, 0.0, 0.4251], ["Si", 0.6667, 0.1667, 0.4251], ["Si", 0.8333, 0.5, 0.4251], ["Si", 0.0, 0.8333, 0.4251], ["Si", 0.0, 0.3333, 0.4251], ["C", 1.0, 0.5, 0.4118], ["C", 0.1667, 0.8333, 0.4118], ["C", 0.0, 0.0, 0.4118], ["C", 0.1667, 0.3333, 0.4118], ["C", 0.3333, 0.6667, 0.4118], ["C", 0.3333, 0.1667, 0.4118], ["C", 0.5, 0.5, 0.4118], ["C", 0.6667, 0.8333, 0.4118], ["C", 0.5, 1.0, 0.4118], ["C", 0.6667, 0.3333, 0.4118], ["C", 0.8333, 0.6667, 0.4118], ["C", 0.8333, 0.1667, 0.4118], ["Si", 1.0, 0.5, 0.3712], ["Si", 0.1667, 0.8333, 0.3712], ["Si", 0.0, 0.0, 0.3712], ["Si", 0.1667, 0.3333, 0.3712], ["Si", 0.3333, 0.6667, 0.3712], ["Si", 0.3333, 0.1667, 0.3712], ["Si", 0.5, 0.5, 0.3712], ["Si", 0.6667, 0.8333, 0.3712], ["Si", 0.5, 1.0, 0.3712], ["Si", 0.6667, 0.3333, 0.3712], ["Si", 0.8333, 0.6667, 0.3712], ["Si", 0.8333, 0.1667, 0.3712], ["C", 0.1667, 0.6667, 0.3577], ["C", 0.3333, 0.0, 0.3577], ["C", 0.1667, 0.1667, 0.3577], ["C", 0.3333, 0.5, 0.3577], ["C", 0.5, 0.8333, 0.3577], ["C", 0.5, 0.3333, 0.3577], ["C", 0.6667, 0.6667, 0.3577], ["C", 0.8333, 0.0, 0.3577], ["C", 0.6667, 0.1667, 0.3577], ["C", 0.8333, 0.5, 0.3577], ["C", 0.0, 0.8333, 0.3577], ["C", 0.0, 0.3333, 0.3577], ["H", 0.1667, 0.6667, 0.3348], ["H", 0.3333, 0.0, 0.3348], ["H", 0.1667, 0.1667, 0.3348], ["H", 0.3333, 0.5, 0.3348], ["H", 0.5, 0.8333, 0.3348], ["H", 0.5, 0.3333, 0.3348], ["H", 0.6667, 0.6667, 0.3348], ["H", 0.8333, 0.0, 0.3348], ["H", 0.6667, 0.1667, 0.3348], ["H", 0.8333, 0.5, 0.3348], ["H", 0.0, 0.8333, 0.3348], ["H", 0.0, 0.3333, 0.3348], ["Si", 0.9982, 0.5018, 0.0009], ["Si", 0.1694, 0.8329, 0.0008], ["Si", 0.9993, 0.9996, 0.9998], ["Si", 0.161, 0.3294, 0.9993], ["Si", 0.335, 0.6655, 0.0004], ["Si", 0.331, 0.164, 0.9994], ["Si", 0.502, 0.5, 0.9986], ["Si", 0.6656, 0.8295, 0.9995], ["Si", 0.4994, 0.0015, 0.0006], ["Si", 0.6696, 0.3311, 0.9997], ["Si", 0.8309, 0.6665, 0.9994], ["Si", 0.8309, 0.1603, 0.0034], ["C", 0.168, 0.6656, 0.0144], ["C", 0.3329, 0.0005, 0.0143], ["C", 0.1662, 0.1663, 0.0131], ["C", 0.3321, 0.4959, 0.0119], ["C", 0.501, 0.8335, 0.0129], ["C", 0.5004, 0.3317, 0.0116], ["C", 0.6652, 0.6649, 0.0138], ["C", 0.8322, 0.9948, 0.0142], ["C", 0.667, 0.1651, 0.0145], ["C", 0.831, 0.5002, 0.0134], ["C", 0.0001, 0.8325, 0.0123], ["C", 0.9973, 0.3319, 0.0136], ["Si", 0.1671, 0.6667, 0.0542], ["Si", 0.3332, 0.0001, 0.0542], ["Si", 0.1668, 0.1666, 0.0536], ["Si", 0.333, 0.4988, 0.0533], ["Si", 0.5003, 0.8334, 0.0537], ["Si", 0.5001, 0.3332, 0.0531], ["Si", 0.6662, 0.6662, 0.0538], ["Si", 0.8329, 0.9982, 0.0543], ["Si", 0.6665, 0.1664, 0.0545], ["Si", 0.8325, 0.5001, 0.0538], ["Si", 0.9999, 0.8332, 0.0535], ["Si", 0.9998, 0.3334, 0.0541], ["C", 0.1667, 0.5, 0.0673], ["C", 0.3333, 0.8333, 0.0673], ["C", 0.1667, 1.0, 0.0673], ["C", 0.3333, 0.3333, 0.0673], ["C", 0.5, 0.6667, 0.0673], ["C", 0.5, 0.1667, 0.0673], ["C", 0.6667, 0.5, 0.0673], ["C", 0.8333, 0.8333, 0.0673], ["C", 0.6667, 1.0, 0.0673], ["C", 0.8333, 0.3333, 0.0673], ["C", 0.0, 0.6667, 0.0673], ["C", 0.0, 0.1667, 0.0673], ["Si", 0.1667, 0.5, 0.1078], ["Si", 0.3333, 0.8333, 0.1078], ["Si", 0.1667, 1.0, 0.1078], ["Si", 0.3333, 0.3333, 0.1078], ["Si", 0.5, 0.6667, 0.1078], ["Si", 0.5, 0.1667, 0.1078], ["Si", 0.6667, 0.5, 0.1078], ["Si", 0.8333, 0.8333, 0.1078], ["Si", 0.6667, 1.0, 0.1078], ["Si", 0.8333, 0.3333, 0.1078], ["Si", 0.0, 0.6667, 0.1078], ["Si", 0.0, 0.1667, 0.1078], ["C", 0.1667, 0.6667, 0.1214], ["C", 0.3333, 0.0, 0.1214], ["C", 0.1667, 0.1667, 0.1214], ["C", 0.3333, 0.5, 0.1214], ["C", 0.5, 0.8333, 0.1214], ["C", 0.5, 0.3333, 0.1214], ["C", 0.6667, 0.6667, 0.1214], ["C", 0.8333, 0.0, 0.1214], ["C", 0.6667, 0.1667, 0.1214], ["C", 0.8333, 0.5, 0.1214], ["C", 0.0, 0.8333, 0.1214], ["C", 0.0, 0.3333, 0.1214], ["Si", 0.1667, 0.6667, 0.1618], ["Si", 0.3333, 0.0, 0.1618], ["Si", 0.1667, 0.1667, 0.1618], ["Si", 0.3333, 0.5, 0.1618], ["Si", 0.5, 0.8333, 0.1618], ["Si", 0.5, 0.3333, 0.1618], ["Si", 0.6667, 0.6667, 0.1618], ["Si", 0.8333, 0.0, 0.1618], ["Si", 0.6667, 0.1667, 0.1618], ["Si", 0.8333, 0.5, 0.1618], ["Si", 0.0, 0.8333, 0.1618], ["Si", 0.0, 0.3333, 0.1618], ["C", 1.0, 0.5, 0.1751], ["C", 0.1667, 0.8333, 0.1751], ["C", 0.0, 0.0, 0.1751], ["C", 0.1667, 0.3333, 0.1751], ["C", 0.3333, 0.6667, 0.1751], ["C", 0.3333, 0.1667, 0.1751], ["C", 0.5, 0.5, 0.1751], ["C", 0.6667, 0.8333, 0.1751], ["C", 0.5, 1.0, 0.1751], ["C", 0.6667, 0.3333, 0.1751], ["C", 0.8333, 0.6667, 0.1751], ["C", 0.8333, 0.1667, 0.1751], ["Si", 1.0, 0.5, 0.2157], ["Si", 0.1667, 0.8333, 0.2157], ["Si", 0.0, 0.0, 0.2157], ["Si", 0.1667, 0.3333, 0.2157], ["Si", 0.3333, 0.6667, 0.2157], ["Si", 0.3333, 0.1667, 0.2157], ["Si", 0.5, 0.5, 0.2157], ["Si", 0.6667, 0.8333, 0.2157], ["Si", 0.5, 1.0, 0.2157], ["Si", 0.6667, 0.3333, 0.2157], ["Si", 0.8333, 0.6667, 0.2157], ["Si", 0.8333, 0.1667, 0.2157], ["C", 0.1667, 0.6667, 0.2292], ["C", 0.3333, 0.0, 0.2292], ["C", 0.1667, 0.1667, 0.2292], ["C", 0.3333, 0.5, 0.2292], ["C", 0.5, 0.8333, 0.2292], ["C", 0.5, 0.3333, 0.2292], ["C", 0.6667, 0.6667, 0.2292], ["C", 0.8333, 0.0, 0.2292], ["C", 0.6667, 0.1667, 0.2292], ["C", 0.8333, 0.5, 0.2292], ["C", 0.0, 0.8333, 0.2292], ["C", 0.0, 0.3333, 0.2292], ["H", 0.1667, 0.6667, 0.2521], ["H", 0.3333, 0.0, 0.2521], ["H", 0.1667, 0.1667, 0.2521], ["H", 0.3333, 0.5, 0.2521], ["H", 0.5, 0.8333, 0.2521], ["H", 0.5, 0.3333, 0.2521], ["H", 0.6667, 0.6667, 0.2521], ["H", 0.8333, 0.0, 0.2521], ["H", 0.6667, 0.1667, 0.2521], ["H", 0.8333, 0.5, 0.2521], ["H", 0.0, 0.8333, 0.2521], ["H", 0.0, 0.3333, 0.2521], ["N", 0.7277, 0.1007, 0.7695], ["O", 0.5397, 0.3674, 0.7236], ["Ge", 0.8419, 0.6543, 0.8928], ["Ge", 0.5407, 0.3729, 0.6869], ["O", 0.9922, 0.0117, 0.9646], ["O", 0.0564, 0.1912, 0.677], ["O", 0.596, 0.7265, 0.8486], ["O", 0.2707, 0.4668, 0.8081], ["Sc", 0.45, 0.1863, 0.7997], ["Ge", 0.8022, 0.1505, 0.8946], ["O", 0.5204, 0.5359, 0.6235], ["O", 0.4966, 0.4227, 0.7839], ["O", 0.8315, 0.2996, 0.8736], ["O", 0.5142, 0.7034, 0.6692], ["O", 0.6402, 0.6384, 0.7444], ["Ge", 0.3988, 0.2712, 0.8586], ["N", 0.0166, 0.5323, 0.9653], ["O", 0.659, 0.8304, 0.6201], ["Ge", 0.1789, 0.739, 0.8324], ["O", 0.0207, 0.7147, 0.8155], ["Ge", 0.6788, 0.166, 0.9477], ["N", 0.8097, 0.5592, 0.8586], ["Ge", 0.5252, 0.7042, 0.749], ["O", 0.4121, 0.6804, 0.8943], ["O", 0.6654, 0.817, 0.964], ["O", 0.8348, 0.1266, 0.6231], ["Sc", 0.8856, 0.5328, 0.6511], ["O", 0.2148, 0.4061, 0.8961], ["O", 0.747, 0.9972, 0.8183], ["O", 0.0055, 0.5246, 0.6206], ["O", 0.0154, 0.2122, 0.7957], ["O", 0.2385, 0.8945, 0.8548], ["O", 0.9717, 0.4034, 0.7689], ["Ge", 0.0559, 0.333, 0.6562], ["O", 0.1773, 0.8573, 0.7282], ["Sc", 0.511, 0.5708, 0.8113], ["O", 0.1431, 0.33, 0.6236], ["Ge", 0.6692, 0.6674, 0.6456], ["Ge", 0.603, 0.9598, 0.7945], ["O", 0.5445, 0.7722, 0.7857], ["Ge", 0.3379, 0.0038, 0.9487], ["O", 0.5103, 0.0232, 0.622], ["Ge", 0.2067, 0.1764, 0.6878], ["O", 0.3341, 0.6651, 0.9651], ["O", 0.0186, 0.0023, 0.6213], ["O", 0.5811, 0.8564, 0.727], ["Ge", 0.6359, 0.1702, 0.7464], ["N", 0.3335, 0.7847, 0.6839], ["Ge", 0.1874, 0.9508, 0.886], ["O", 0.2936, 0.2312, 0.825], ["N", 0.5464, 0.2563, 0.8455], ["O", 0.6143, 0.2868, 0.77], ["Ge", 0.8594, 0.6906, 0.8292], ["O", 0.1998, 0.4881, 0.6721], ["O", 0.1789, 0.0111, 0.6725], ["Ge", 0.2232, 0.5718, 0.8881], ["Ge", 0.942, 0.4795, 0.9299], ["Ge", 0.1615, 0.2873, 0.8195], ["N", 0.5706, 0.2257, 0.6736], ["Ge", 0.2934, 0.0356, 0.7388], ["O", 0.678, 0.537, 0.6702], ["Ge", 0.1596, 0.729, 0.7031], ["O", 0.3173, 0.9721, 0.912], ["O", 0.133, 0.3113, 0.964], ["N", 0.681, 0.6698, 0.9072], ["O", 0.5181, 0.515, 0.9632], ["O", 0.692, 0.3234, 0.9648], ["Ge", 0.7412, 0.3571, 0.8498], ["Ge", 0.1204, 0.2233, 0.8859], ["Ge", 0.7385, 0.2152, 0.6829], ["N", 0.3408, 0.1603, 0.6232], ["O", 0.8142, 0.6583, 0.6225], ["Ge", 0.7622, 0.972, 0.6464], ["O", 0.4853, 0.0148, 0.8051], ["Sc", 0.1982, 0.5605, 0.7759], ["O", 0.6383, 0.0821, 0.9142], ["O", 0.8949, 0.8582, 0.8464], ["O", 0.814, 0.5192, 0.9174], ["Ge", 0.3292, 0.6502, 0.6584], ["O", 0.7207, 0.6419, 0.8057], ["N", 0.8961, 0.3433, 0.6641], ["O", 0.3312, 0.6797, 0.6221], ["O", 0.7365, 0.9839, 0.8764], ["O", 0.7971, 0.8404, 0.6624], ["N", 0.6749, 0.02, 0.6749], ["O", 0.6645, 0.3331, 0.6206], ["O", 0.1649, 0.8445, 0.6215], ["Ge", 0.5116, 0.1785, 0.637], ["N", 0.1941, 0.8385, 0.964], ["Ge", 0.1879, 0.6757, 0.9507], ["O", 0.3203, 0.1475, 0.964], ["Ge", 0.9057, 0.4529, 0.7373], ["O", 0.2612, 0.7232, 0.802], ["N", 0.2438, 0.1498, 0.883], ["Ge", 0.5279, 0.8581, 0.692], ["O", 0.8178, 0.5428, 0.7495], ["O", 0.8192, 0.1352, 0.9673], ["N", 0.9638, 0.1338, 0.9096], ["O", 0.4683, 0.0522, 0.7301], ["O", 0.0582, 0.2319, 0.8514], ["Ge", 0.6262, 0.4678, 0.7552], ["Ge", 0.6679, 0.6681, 0.9471], ["O", 0.0873, 0.5756, 0.7279], ["Ge", 0.7571, 0.902, 0.847], ["N", 0.1242, 0.6095, 0.9146], ["Ge", 0.9874, 0.1575, 0.9478], ["O", 0.0088, 0.8225, 0.8978], ["O", 0.2309, 0.1463, 0.7232], ["O", 0.2894, 0.0713, 0.7742], ["O", 0.3664, 0.3307, 0.6757], ["N", 0.5067, 0.0279, 0.9641], ["O", 0.8645, 0.2937, 0.9278], ["O", 0.819, 0.6728, 0.9642], ["N", 0.7743, 0.2805, 0.7201], ["O", 0.0227, 0.6714, 0.6782], ["Ge", 0.5337, 0.6289, 0.8817], ["O", 0.8209, 0.3372, 0.8176], ["Ge", 0.8696, 0.2469, 0.7917], ["Ge", 0.1719, 0.0005, 0.6358], ["O", 0.4523, 0.4636, 0.8607], ["O", 0.165, 0.5953, 0.8546], ["O", 0.3415, 0.5896, 0.7475]]}, "definitions": "The barrier for holes is the channel's valence edge less the insulator's, and that for electrons is the insulator's conduction edge less the channel's. By our own rule, the glass's valence edge passes over one filled level for every 20 anions, which in oxides usually puts it 0.2 to 0.7 eV under the highest, and with nitrogen can put it further. Its conduction edge passes over up to as many empty levels that are spread over fewer than ten atoms.", "run_times": ["r²SCAN and HSE06 on the channel's crystal (8 atoms): 8 s on 16 vCPUs (Intel Xeon).", "melt, quench and vibrations of the glass with PET-MAD, 6 runs (111 atoms): 2,089 to 2,262 s each on 4 vCPUs (AMD EPYC).", "r²SCAN relaxation of the glass in the DFT code, 6 runs (111 atoms): 370 to 761 s each on 16 vCPUs (AMD EPYC, Intel Xeon).", "levels of the glass in the DFT code, once with HSE06 and twice with dielectric-dependent PBE0, 6 runs (111 atoms): 310 to 1,553 s each on 16 vCPUs (AMD EPYC, Intel Xeon).", "melt and quench of the insulator on the channel with PET-MAD, 10 runs (290 atoms): 1,181 to 2,045 s each on 16 vCPUs (AMD EPYC).", "r²SCAN relaxation of the stack in the DFT code, 10 runs (386 atoms): 203 to 824 s each on 16 vCPUs (AMD EPYC, Intel Xeon)."]}